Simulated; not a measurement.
{"formula": "Tl9YSe6", "space_group": "I4/m", "property": "electric field gradients and quadrupole couplings", "method": {"name": "r²SCAN+rVV10", "program": "dft", "known_error": "In our tests on 74 crystals, 83 quadrupole couplings of various elements lay typically 10% from the measured ones, and within 25% four times in five, though small ones can be far off."}, "notes": ["The gradients are for atoms at rest. Vzz is the tensor's principal value of largest size. A site's number counts its element's sites in the structure's order.", "Spin–orbit coupling is left out, which can move the gradients at and beside Tl. In our tests it moved some heavy elements' by next to nothing, and Bi's in Bi₂Se₃ by over half.", "We haven't compared a gradient at Tl1 and Tl2 with measurement, so the known error doesn't cover it.", "The remaining notes are on the crystal's structure and ground state.", "Without spin–orbit coupling, a narrow gap in r²SCAN+rVV10 of a compound of Sb, Te, Hg or Tl can be too wide as well as too narrow.", "With spin–orbit coupling a gap in r²SCAN+rVV10 is usually too narrow, so it needn't be nearer the real one than the gap without."], "caution": "Some of these results are doubtful; see the notes after them.", "values": {"sites": {"Tl1": {"Vzz_1e21_V_per_m2": 3.91, "asymmetry": 0.0}, "Tl2": {"Vzz_1e21_V_per_m2": -14.4, "asymmetry": 0.45}, "Y": {"Vzz_1e21_V_per_m2": -3.53, "asymmetry": 0.0}, "Se1": {"Vzz_1e21_V_per_m2": -4.52, "asymmetry": 0.0, "Vzz_axis": "along c (towards a neighbouring Y)"}, "Se2": {"Vzz_1e21_V_per_m2": -5.6, "asymmetry": 0.88, "Vzz_axis": "at right angles to c (towards a neighbouring Y)"}}}, "structure": {"cell": {"a": 8.453, "c": 12.828}, "sites": [["Tl", "2a", 0, 0, 0], ["Tl", "16i", 0.1451, 0.3459, 0.3436], ["Y", "2b", 0, 0, 0.5], ["Se", "4e", 0, 0, 0.2762], ["Se", "8h", 0.1843, 0.3558, 0]], "relaxed_in": "r²SCAN+rVV10", "starting_structure": "a calculated one, made by putting other elements into a structure from the Materials Project or the Crystallography Open Database and relaxing it with the learned potential PET-OMat"}, "ground_state": {"method": "r²SCAN+rVV10", "program": "dft", "energy_above_hull_meV_per_atom": 13, "magnetic_order": "none"}, "notes_on_the_results": {"notes": ["By Löwdin's projections, Se1's p orbital along the axis of Vzz holds 1.57 electrons, and the two across it 1.51 each on average; Se2's p orbital along the axis of Vzz holds 1.57 electrons, and the two across it 1.48 each on average. These counts move charge from anions to cations, so they compare only between sites with like neighbours, and to about 0.03 electron. In our tests an imbalance of under 0.2 electron followed the gradient poorly.", "Where the asymmetry is near 1, Vzz's sign and axis say little."]}, "run_times": {"this_property": ["r²SCAN+rVV10 single point with electric field gradients (16 atoms, 5×5×5 k-mesh): 17 s on 16 vCPUs (Intel Xeon).", "r²SCAN+rVV10 single point (16 atoms, 5×5×5 k-mesh): 22 s on 16 vCPUs (Intel Xeon).", "Together these used 10 vCPU-minutes."]}}